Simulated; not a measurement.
{"formula": "Ta4SeS", "space_group": "P4mm", "property": "band gap", "method": {"name": "HSE06, without phonons or spin–orbit coupling", "program": "dft", "known_error": "In our tests HSE06 closed several narrow gaps, of up to 0.3 eV, and an optical one of 0.75 eV. A zero can also be false where the real crystal has a lower symmetry."}, "notes": ["The calculation keeps the crystal's symmetry, so it could miss a gap that needs orbitals or charges to order, or atoms to pair."], "structure": {"cell": {"a": 3.339, "c": 9.618}, "sites": [["Ta", "1a", 0, 0, 0], ["Ta", "1a", 0, 0, 0.3354], ["Ta", "1b", 0.5, 0.5, 0.1592], ["Ta", "1b", 0.5, 0.5, 0.8293], ["Se", "1a", 0, 0, 0.7019], ["S", "1b", 0.5, 0.5, 0.4342]], "relaxed_in": "r²SCAN+rVV10", "starting_structure": "a calculated one from the Materials Project"}, "values": {"band_gap_eV": 0.0, "band_gap_with_spin_orbit_eV": null}, "ground_state": {"method": "r²SCAN+rVV10", "program": "dft", "energy_above_hull_meV_per_atom": 30, "band_gap_eV": 0.0, "band_gap_with_spin_orbit_eV": 0.0, "magnetic_order": "none"}, "notes_on_the_results": {"notes": ["HSE06 with spin–orbit coupling wasn't run, since so plain a metal would have no gap with it either."]}, "run_times": {"this_property": ["HSE06 single point with band energies (6 atoms, 128 k-points, bands at 11 k-points): 72 s on 16 vCPUs (AMD EPYC).", "HSE06 single point (6 atoms, 128 k-points): 16 s on 16 vCPUs (AMD EPYC).", "Together these used 23 vCPU-minutes."]}}